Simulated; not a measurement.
{"formula": "Sr2ZnAl2", "space_group": "Immm", "property": "orbital make-up of the electronic states", "method": {"name": "r²SCAN, with Löwdin's projections of the states", "program": "our DFT code", "known_error": "In our tests on 61 crystals, our DFT code and VASP agreed within 0.05 eV on a centre and 1 point on a share nine times in ten, but another choice of orbitals often changes a share by 10 to 60% of itself, and typically moves a centre by 0.1 eV, or by 0.3 for an early metal's d and 0.7 for a metal's p."}, "notes": ["Our DFT code projects the states on free atoms' orbitals, made orthogonal by Löwdin's method, and our own script averages over energy, so counts and shares are approximate.", "A shell's centre is the mean energy of the middle 80% of its filled states, over all its element's atoms, and its marks are the means around their 10% and 90% points. Its count includes its share of the bonds, so a formally empty shell has one too.", "In our tests against measurement (in arXiv:1505.05245 and arXiv:2007.11150), r²SCAN put the d states of Zn and Cd 1.6 to 3.2 eV too high.", "Energies are from the Fermi level, and states are counted down to −17 eV. A shell may have gaps between its marks, so its centre is a mean and needn't be a level. Weight in a distant band can pull a mark far out, and the centre too.", "Densities of states are of both spins, and are converged to about 5%, except beside narrow peaks and in dips. Those at the Fermi level are averaged over about 0.1 eV, so beside a steep edge they take in its tail.", "The rest of the states lies in shells that aren't named, such as most elements' outer s, or in no orbital, as between the atoms. Most metals' empty p shells aren't projected on, so their neighbours' counts and shares take in part of that weight.", "The empty d shell of Sr is projected on for the shares, and not for the counts.", "The d shell of Sr is wide enough to take in part of the neighbours' states, so its weight at the Fermi level can be too high."], "structure": {"cell": {"a": 4.528, "b": 5.696, "c": 10.476}, "sites": [["Sr", "4i", 0, 0, 0.3039], ["Zn", "2b", 0, 0.5, 0.5], ["Al", "4g", 0, 0.2475, 0]], "relaxed_in": "r²SCAN", "starting_structure": "a calculated one from the Alexandria database"}, "values": {"filled_shells": {"Zn 3d": {"electrons_per_atom": 10.0, "centre_eV": -7.37, "lower_mark_eV": -7.6, "upper_mark_eV": -7.2}, "Al 3p": {"electrons_per_atom": 3.0, "centre_eV": -2.11, "lower_mark_eV": -5.4, "upper_mark_eV": -0.4}}, "states_at_the_fermi_level_per_eV_per_atom": 0.46, "mean_states_per_eV_per_atom_in_ranges_from_the_fermi_level": {"−1.5 to 0 eV": 0.54, "−0.3 to 0 eV": 0.56, "0 to 0.3 eV": 0.55, "0 to 1.5 eV": 0.64}, "shares_at_the_fermi_level_percent": {"Sr 4d": 51, "Al 3p": 29, "the rest": 19}, "states_at_the_fermi_level_per_eV_per_atom_of_its_element": {"Sr 4d": 0.59, "Zn 3d": 0.009, "Al 3p": 0.34}}, "ground_state": {"method": "r²SCAN", "program": "our DFT code", "energy_above_hull_meV_per_atom": 71, "magnetic_order": "none"}, "notes_on_the_results": {"notes": ["Within 1.5 eV of the Fermi level the density of states, per eV and atom and averaged over about 0.1 eV, is highest (0.82) at +1.05 eV. Within 1.5 eV of the Fermi level it is lowest (0.42) at −0.70 eV."]}, "run_times": {"this_property": ["Our DFT code, r²SCAN single point with density of states, 2 runs (5 atoms, 9×9×9 k-mesh, 16×16×16 k-mesh for the density of states): 14 to 42 s each on 16 vCPUs (Intel Xeon).", "Of these, the runs added for the analysis of the shells (methods run: r²SCAN) used 11 vCPU-minutes.", "Of these, the runs added for the analysis of the Fermi level (methods run: r²SCAN) used 3.7 vCPU-minutes.", "A calculation may also rest on runs that weren't added for it."]}}